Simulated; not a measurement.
{"formula": "BaPt2S3", "space_group": "P4_12_12", "property": "orbital make-up of the electronic states", "method": {"name": "r²SCAN, with Löwdin's projections of the states", "program": "our DFT code", "known_error": "In our tests on 61 crystals, our DFT code and VASP agreed within 0.05 eV on a centre and 1 point on a share nine times in ten, but another choice of orbitals often changes a share by 10 to 60% of itself, and typically moves a centre by 0.1 eV, or by 0.3 for an early metal's d and 0.7 for a metal's p."}, "notes": ["Our DFT code projects the states on free atoms' orbitals, made orthogonal by Löwdin's method, and our own script averages over energy, so counts and shares are approximate.", "A shell's centre is the mean energy of the middle 80% of its filled states, over all its element's atoms, and its marks are the means around their 10% and 90% points. Its count includes its share of the bonds, so a formally empty shell has one too.", "Energies are from the valence-band top, and states are counted down to −12 eV, or −17 for Ba 5p and S 3p. A shell may have gaps between its marks, so its centre is a mean and needn't be a level. Weight in a distant band can pull a mark far out, and the centre too.", "The shares of the highest filled and the lowest empty state are means over any states that are degenerate with them. Those within 0.3 eV can differ, since a flatter band nearby can outweigh that state.", "The rest of the states lies in shells that aren't named, such as most elements' outer s, or in no orbital, as between the atoms. Most metals' empty p shells aren't projected on, so their neighbours' counts and shares take in part of that weight.", "The empty d shell of Ba is projected on for the shares, and not for the counts.", "The d shell of Ba is wide enough to take in part of the neighbours' states, so its weight in the filled states can be too high.", "These states are calculated without spin–orbit coupling, which would split Ba 5p and Pt 5d.", "The remaining notes are on the crystal's structure and ground state.", "The gap in r²SCAN is typically 20 to 30% too narrow, by our tests."], "values": {"filled_shells": {"Ba 5p": {"electrons_per_atom": 6.0, "centre_eV": -13.18, "lower_mark_eV": -13.7, "upper_mark_eV": -12.5}, "Pt 5d": {"electrons_per_atom": 8.7, "centre_eV": -3.02, "lower_mark_eV": -5.9, "upper_mark_eV": -1.2}, "S 3p": {"electrons_per_atom": 4.7, "centre_eV": -3.59, "lower_mark_eV": -6.7, "upper_mark_eV": -0.9}}, "shares_within_0.3_eV_of_the_valence_band_top_percent": {"S 3p": 52, "Pt 5d": 39, "Ba 5d": 7, "the rest": 3}, "shares_within_0.3_eV_of_the_conduction_band_bottom_percent": {"Pt 5d": 40, "S 3p": 29, "Ba 5d": 9, "the rest": 22}, "shares_of_the_highest_filled_state_percent": {"S 3p": 59, "Pt 5d": 37, "Ba 5d": 2, "the rest": 2}, "shares_of_the_lowest_empty_state_percent": {"Pt 5d": 43, "S 3p": 25, "Ba 5d": 10, "the rest": 22}}, "structure": {"cell": {"a": 6.815, "c": 12.387}, "sites": [["Ba", "4a", 0.1768, 0.1768, 0], ["Pt", "8b", 0.0062, 0.25, 0.3749], ["S", "4a", 0.7444, 0.7444, 0], ["S", "8b", 0.165, 0.256, 0.7461]], "relaxed_in": "r²SCAN", "starting_structure": "a measured one from the Crystallography Open Database"}, "ground_state": {"method": "r²SCAN", "program": "our DFT code", "energy_above_hull_meV_per_atom": 0, "magnetic_order": "none"}, "notes_on_the_results": {"notes": ["The highest energy at which Ba 5p holds most of the states is −12.85 eV, with no empty range between that and the next filled states."]}, "run_times": {"this_property": ["Our DFT code, r²SCAN single point with density of states, 2 runs (24 atoms, 48 k-points, 320-point k-mesh for the density of states): 63 to 67 s each on 16 vCPUs (AMD EPYC).", "Of these, the runs added for the analysis of the shells (methods run: r²SCAN) used 18 vCPU-minutes.", "Of these, the runs added for the analysis of the band edges (methods run: r²SCAN) used 17 vCPU-minutes.", "A calculation may also rest on runs that weren't added for it."]}}